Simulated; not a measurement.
{"fragment": "Mo(cyclo[C(CHCH3)CHCHCHCHCH])(PhEt)", "formula": "MoC16H19", "covered_by": "CN*, 8 in the cell, or 4.6 a nm²", "abbreviations": {"PhEt": "ethylbenzene, C8H10"}, "face": "Mo(110)", "about": "Part of a network of reactions for the thermal atomic layer deposition of Mo on itself. The slab was cut from the crystal at rev-vdW-DF2's lattice (a = 3.149 Å), and is 6.7 Å thick, with its lowest 50% of atoms held. In rev-vdW-DF2's tests of this slab with Cl, CO and an adatom, a finer k-mesh than the energies' moved an energy of adsorption by up to 0.03 eV (1.5%), a wider cell (where the site was the same) by 0.02 eV (0.8%), and more held layers by 0.02 eV (0.9%), where the percentages are of those energies' mean size. ", "method": "Plane-wave PAW DFT in our DFT code. rev-vdW-DF2 made the structures and vibrations, from starts that learned potentials proposed, and r²SCAN+rVV10, optB88-vdW and RPBE are single points on those structures. optB88-vdW is close kin to rev-vdW-DF2, so their agreement shows little. RPBE has no dispersion, so it binds large fragments too weakly, to the slab and to each other. A star marks what is adsorbed. Energies are electronic, with no zero-point energy unless they say so. PET-MAD ran with D3 dispersion. The slab is Mo100, with its lowest 50 atoms held, in a cell of 1.75 nm² by 27.5 Å, with a dipole correction. Its k-mesh is 2×2 shifted for structures and 3×3 for energies, which are extrapolated from a Gaussian smearing of 0.2 eV. Each energy had a search for lower electronic states. rev-vdW-DF2's also tested for a magnet, and the other methods have spin only where it found one. In a bond or a structure the slab's atoms are marked (s) and the layer's (l), and z is from the slab's highest atom under the layer alone. Atoms count as bonded within 1.22 times the sum of their covalent radii plus 0.1 Å, and hollows of different stacking aren't told apart. Wavenumbers are with the slab held still, so by the reduced mass the stretch of a bond to one of its atoms is too low, by up to about half where that atom is much the lighter. The layer is held still too, so the stretch of a heavy atom's bond to one of its light atoms can be several times too low. The layer's copies are spectators, and whatever the equation names is added to them. Every structure has that same count, which stay whole on the slab but are arranged anew, and its energy is taken against the layer alone, as its own search arranged it, which needn't be the lowest way. What is added can squeeze the spectators into the rest of a small cell, which can cost more than on a wide face at this coverage. Only a metal atom that is added, bare or in a complex, may bond to spectators, and not if one of its ligands is their like. Any other bond to one counts as another species, and so as another step. Whether such a layer would form, or last at a process's temperature, isn't tested here.", "the_layer_alone_in_rev-vdW-DF2": {"copies_by_their_bonds": {"C to 3 Mo; N to 3 Mo": 8}}, "known_errors": ["Against 9 binding energies of H, O and small molecules on Ru, Rh and Ir, derived from measurements, the mean absolute error was 0.33 eV (29% of the mean size) in rev-vdW-DF2, 0.49 (43%) in r²SCAN+rVV10, 0.33 (29%) in optB88-vdW and 0.29 (25%) in RPBE. In rev-vdW-DF2, all of them were too strong. RPBE's error is mostly that of NH₃ and two alkanes, which it binds too weakly or not at all. In rev-vdW-DF2, 7 differences between them of over 0.2 eV (0.61 on average) were 25% off, and 100% had the right sign. So rev-vdW-DF2 missed our pass mark (0.2 eV and 25%, with differences under 50% off and 85% right in sign). Trends between faces are barely tested. No measured case had a halogen, a precursor or a large ligand, or was on Mo or a compound.", "In all 26 whole reactions that were checked against tabulated enthalpies (of metal halides, carbonyls and RuO₄), all four methods put the way from the gaseous precursor to the film too far uphill, by a mean 1.6 to 1.9 eV a molecule (47% to 57% of the mean size). Their spread doesn't show this error, and how it's shared among the steps is unknown.", "That check is of clean faces. Among spectators only two values were checked, water's binding among O on Ru and CO's barrier to burning among O on Rh (with 0.44 of a layer, against the measured 0.5), and the mean absolute error was 0.18 eV (20% of the mean size) in rev-vdW-DF2, 0.33 (37%) in r²SCAN+rVV10, 0.18 (21%) in optB88-vdW and 0.27 (30%) in RPBE. These are too few for a pass.", "A lower arrangement may exist. A fragment that is no step's reactant has seldom had such a start.", "Of 161 random states and tops on covered faces, a search twice as long from another seed found one lower by over 0.1 eV for 29 (18%), by 1.12 eV at most, and only a higher one for 25. It found one for 1 of the 2 that had none.", "In 14 random cases with no spin in the narrower cells, VASP's r²SCAN+rVV10 gave the saddles' heights over their two ends within 0.008 eV of this program's on average (1.0% of their mean size), and 0.04 eV at worst."], "search": "The learned potential PET-MAD relaxed 56 starts, and then 48 changes to the lowest. One more had DFT's state on the clean face, held while the spectators settled. Some were set aside, as it broke up (3 starts). Another learned potential relaxed the lowest again. DFT relaxed 5 of the proposed structures.", "reaction": "Mo(solid) + 16 CH4(g) → Mo(cyclo[C(CHCH3)CHCHCHCHCH])(PhEt)* + 22.5 H2(g)", "its_energy_eV": {"covered": {"rev-vdW-DF2": 14.55, "r²SCAN+rVV10": 16.53, "optB88-vdW": 14.62, "RPBE": 20.79, "range": "6.24 eV, 38% of their mean size (1.98 eV without RPBE)", "signs": "agree"}, "clean": {"rev-vdW-DF2": 11.32, "r²SCAN+rVV10": 12.92, "optB88-vdW": 11.62, "RPBE": 17.42}}, "rise_from_the_clean_face_eV": {"rev-vdW-DF2": 3.23, "r²SCAN+rVV10": 3.6, "optB88-vdW": 2.99, "RPBE": 3.36, "range": "0.61 eV, 19% of their mean size (0.61 eV without RPBE)", "signs": "agree"}, "in_rev-vdW-DF2": {"bonded": "Mo to 4 Mo; C to 1 Mo (×5); C to 3 Mo; H to 1 Mo; C to 2 Mo (×2); Mo to a spectator's C", "bonded_on_the_clean_face": "Mo to 4 Mo; C to 1 Mo (×8); C to 2 Mo (×4); C to 3 Mo (×2); H to 1 Mo", "bonds_to_the_slab_Å": {"Mo1–Mo(s)": [2.61, 2.71, 2.88, 3.01], "C10–Mo(s)": [2.52], "C12–Mo(s)": [2.29], "C14–Mo(s)": [2.39], "C24–Mo(s)": [2.53, 2.56, 2.56], "H25–Mo(s)": [2.07], "C26–Mo(s)": [2.25, 2.44], "C27–Mo(s)": [2.42], "C33–Mo(s)": [2.37], "C35–Mo(s)": [2.3, 2.54]}, "own_bonds_Å": {"C2–C6": 1.54, "Mo1–C9": 2.29, "C6–C9": 1.5, "Mo1–C10": 2.35, "C9–C10": 1.47, "C10–C12": 1.51, "C12–C14": 1.44, "Mo1–C16": 2.39, "C14–C16": 1.5, "Mo1–C18": 2.3, "C9–C18": 1.41, "C16–C18": 1.45, "C20–C24": 1.53, "C24–C26": 1.51, "Mo1–C27": 2.48, "C26–C27": 1.51, "Mo1–C29": 2.26, "C27–C29": 1.46, "C29–C31": 1.42, "C31–C33": 1.4, "C26–C35": 1.47, "C33–C35": 1.46}, "bader_charge_e": -0.96, "bader_charges_e": {"Mo1": 0.96, "C2": 0.03, "C6": 0.07, "C9": -0.13, "C10": -0.28, "C12": -0.24, "C14": -0.21, "C16": -0.18, "C18": -0.14, "C20": 0.04, "C24": -0.29, "C26": -0.24, "C27": -0.26, "C29": -0.18, "C31": -0.01, "C33": -0.17, "C35": -0.25}, "work_function_eV": {"the_layer_alone": 5.16, "with_it": 4.19}, "wavenumbers_cm-1": "61 76 96 108 116 121 131 168 174 192 201 209 220 229 242 248 259 284 289 304 316 327 348 398 427 442 451 483 492 508 531 559 565 611 652 685 696 719 751 761 773 796 802 821 841 873 895 901 904 939 943 949 957 959 975 989 1007 1020 1031 1043 1047 1060 1090 1090 1109 1135 1165 1207 1215 1225 1237 1261 1288 1298 1308 1320 1322 1337 1345 1349 1364 1401 1423 1426 1431 1444 1445 1450 1463 2756 2902 2920 2947 2954 2959 2973 2990 3000 3013 3013 3018 3027 3029 3047 3061 3063 3079 3090", "to_the_nearest_spectators_Å": ["Mo1–C(l) 2.05", "H34–N(l) 2.17", "H25–C(l) 2.30"], "structure_Å": "Mo1 0.00 0.00 1.83; C2 1.34 2.95 5.31; H3 1.72 3.68 4.59; H4 0.89 3.50 6.15; H5 2.20 2.38 5.69; C6 0.31 2.01 4.66; H7 -0.08 1.30 5.41; H8 -0.55 2.62 4.31; C9 0.93 1.26 3.51; C10 1.26 1.93 2.25; H11 0.85 2.95 2.20; C12 2.71 1.83 1.85; H13 3.36 2.64 2.20; C14 3.25 0.49 1.96; H15 4.26 0.40 2.38; C16 2.24 -0.49 2.49; H17 2.55 -1.53 2.52; C18 1.45 -0.04 3.62; H19 1.25 -0.69 4.48; C20 -4.71 3.24 3.06; H21 -5.57 2.60 3.29; H22 -5.07 4.28 3.03; H23 -3.98 3.14 3.88; C24 -4.04 2.84 1.74; H25 -3.12 3.48 1.73; C26 -3.48 1.44 1.73; C27 -2.10 1.24 2.29; H28 -1.69 2.17 2.70; C29 -1.88 0.04 3.10; H30 -1.41 0.11 4.08; C31 -2.70 -1.09 2.87; H32 -2.46 -2.04 3.36; C33 -3.92 -1.00 2.18; H34 -4.63 -1.81 2.34; C35 -4.42 0.31 1.80; H36 -5.45 0.51 2.11; Mo(s) -1.20 -1.21 -0.28; Mo(s) -1.89 1.30 -0.11; Mo(s) 1.66 -1.16 -0.22; Mo(s) 0.81 1.44 -0.19; Mo(s) 3.45 1.33 -0.27; Mo(s) -4.57 1.37 -0.24; Mo(s) -5.53 3.82 -0.10; Mo(s) -2.85 3.86 -0.29; Mo(s) -3.80 -1.16 -0.17; C(l) 0.22 -1.96 1.29; N(l) -4.19 -3.85 1.76; C(l) -2.36 5.56 1.09"}, "notes": ["Mo(cyclo[C(CHCH3)CHCHCHCHCH])(PhEt)* is bound differently on the clean face (Mo to 4 Mo; C to 1 Mo (×8); C to 2 Mo (×4); C to 3 Mo (×2); H to 1 Mo), so the two faces' values are of unlike states."], "doubts": ["Some of these results are doubtful; see the notes after them."], "notes_on_the_results": {"doubts": ["Mo(cyclo[C(CHCH3)CHCHCHCHCH])(PhEt)* on the clean face has a ring that lies on the slab, and holds its Mo by only one carbon, so it's well on the way to splitting."]}, "run_times": ["a search for a fragment's layers with the learned potential PET-MAD (132 atoms): 2,774 s on 16 vCPUs (Intel Xeon).", "anneals by molecular dynamics, and relaxations with a learned potential, and not DFT (116 atoms): 128 s on one shared H100.", "relaxations with a learned potential, and not DFT, 2 runs (116 to 152 atoms): 1 to 3 s each on one shared H100.", "rev-vdW-DF2 relaxation of a slab in our DFT code, 9 runs (116 to 152 atoms): 127 to 796 s each on 16 vCPUs (AMD EPYC, Intel Xeon).", "rev-vdW-DF2 single point on a slab in our DFT code, with a search for lower electronic states, 2 runs (116 atoms): 140 to 878 s each on 16 vCPUs (Intel Xeon).", "a search for a fragment's poses with the learned potential PET-MAD (136 atoms): 613 s on 16 vCPUs (AMD EPYC).", "a search for a fragment's poses among spectators with the learned potential PET-MAD (152 atoms): 665 s on 16 vCPUs (AMD EPYC).", "a search for spectators' places around a held fragment with the learned potential PET-MAD (152 atoms): 242 s on 16 vCPUs (AMD EPYC).", "a run of our DFT code that needed more memory, 2 runs (116 to 152 atoms): 316 to 385 s each on 16 vCPUs (AMD EPYC, Intel Xeon).", "rev-vdW-DF2 single point on a slab in our DFT code, with a search for lower electronic states, 2 runs (116 to 152 atoms): 270 to 926 s each on 32 vCPUs (AMD EPYC, Intel Xeon).", "r²SCAN+rVV10 single point on a slab in our DFT code, with a search for lower electronic states, 2 runs (116 to 152 atoms): 454 to 472 s each on 16 vCPUs (AMD EPYC).", "optB88-vdW single point on a slab in our DFT code, with a search for lower electronic states, 2 runs (116 to 152 atoms): 445 to 466 s each on 16 vCPUs (Intel Xeon).", "RPBE single point on a slab in our DFT code, with a search for lower electronic states, 2 runs (116 to 152 atoms): 120 to 145 s each on 16 vCPUs (AMD EPYC).", "rev-vdW-DF2 force constants of an adsorbate by finite differences in our DFT code, 6 runs (152 atoms): 1,677 to 5,518 s each on 16 vCPUs (AMD EPYC, Intel Xeon)."]}